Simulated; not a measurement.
{"formula": "LaRhGe2", "space_group": "Cmcm", "property": "electric field gradients and quadrupole couplings", "method": {"name": "r²SCAN", "program": "dft", "known_error": "In our tests on 74 crystals, 83 quadrupole couplings of various elements lay typically 10% from the measured ones, and within 25% four times in five, though small ones can be far off."}, "notes": ["The gradients are for atoms at rest. Vzz is the tensor's principal value of largest size. A coupling is the size of eQVzz/h, for the isotope's tabulated quadrupole moment Q (Stone, IAEA, INDC(NDS)-0833, 2021). A site's number counts its element's sites in the structure's order."], "caution": "Some of these results are doubtful; see the notes after them.", "structure": {"cell": {"a": 4.396, "b": 17.308, "c": 4.348}, "sites": [["La", "4c", 0, 0.1085, 0.25], ["Rh", "4c", 0, 0.3193, 0.25], ["Ge", "4c", 0, 0.4588, 0.25], ["Ge", "4c", 0, 0.7501, 0.25]], "relaxed_in": "r²SCAN", "starting_structure": "a calculated one from the Materials Project"}, "values": {"sites": {"La": {"Vzz_1e21_V_per_m2": 3.44, "asymmetry": 0.47, "Vzz_axis": "along b (towards a neighbouring Rh)", "isotope": "139La", "quadrupole_coupling_size_MHz": 17.1, "highest_NQR_line_MHz": 3.58}, "Rh": {"Vzz_1e21_V_per_m2": -2.38, "asymmetry": 0.49}, "Ge1": {"Vzz_1e21_V_per_m2": 9.8, "asymmetry": 0.01, "isotope": "73Ge", "quadrupole_coupling_size_MHz": 46.4, "highest_NQR_line_MHz": 7.74}, "Ge2": {"Vzz_1e21_V_per_m2": -5.97, "asymmetry": 0.33, "isotope": "73Ge", "quadrupole_coupling_size_MHz": 28.3, "highest_NQR_line_MHz": 4.68}}}, "ground_state": {"method": "r²SCAN", "program": "dft", "energy_above_hull_meV_per_atom": 0, "magnetic_order": "none"}, "notes_on_the_results": {"notes": ["At Rh, Ge1 and Ge2, a coarser mesh of k-points may change the gradient by up to a quarter, or by 0.04 × 10²¹ V/m² where it is small.", "The remaining notes are on the crystal's structure and ground state.", "Learned potentials relaxed some other structures of this formula and put them higher, and DFT didn't calculate them, so one may still be lower."]}, "run_times": {"this_property": ["r²SCAN single point with electric field gradients, 2 runs (8 atoms): 7 s (1,188 k-points) and 59 s (2,560 k-points) on 16 vCPUs."]}}